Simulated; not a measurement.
{"formula": "MgO", "space_group": "Fm-3m", "property": "point defect", "of": {"defect": "Tm on Mg's site"}, "method": {"name": "r²SCAN supercell at one k-point, searched from several starting structures in PBEsol, corrected for its size, and set against HSE06's band edges, with the energies of the states that are stable or nearly so from a larger supercell of 160 atoms, with the 4f electrons of Tm held in the core, as many as Tm³⁺ has", "program": "VASP 6.6.1, with our DFT code for the band edges and the permittivity, and pydefect 0.10.1 for the correction", "known_error": "This sort of defect wasn't checked systematically, but donors' levels deeper than 0.1 eV were 0.4 eV from measured ones on average, and anion vacancies' 0.6 eV; any level at which the 4f shell of Tm gains or loses an electron is missing, and so is any charge that needs one; formation energies were 0.5 eV off for Schottky and Frenkel pairs, nearly all in halides, and a like calculation of neutral oxygen vacancies was 0.8 eV off; those tests had no larger supercell."}, "notes": ["Charges from +1 to −1 were calculated, in a supercell of 78 atoms whose images lie 9.9 Å apart. There, at one mean-value k-point, away from Γ, VASP relaxed seven defect structures with PBEsol, and then, with r²SCAN, the best at each charge that the defect held. A relaxation stops, often at its first step in the second functional, once it is predicted to gain under 4 meV more in the first or 8 meV in the second, and that gain is counted. One that runs out of steps may have up to 50 meV left. The size correction (after Kumagai and Oba) uses a static permittivity of 9.8.", "The 4f electrons of Tm are held in the core, so any band edge, level or trapping that they would bring is left out.", "The remaining notes are on the crystal's structure and ground state.", "The gap in r²SCAN is typically 20 to 30% too narrow, by our tests."], "caution": "Some of these results are doubtful; see the notes after them.", "structure": {"cell": {"a": 4.204}, "sites": [["Mg", "4a", 0, 0, 0], ["O", "4b", 0.5, 0.5, 0.5]], "relaxed_in": "r²SCAN", "starting_structure": "a measured one from the Crystallography Open Database"}, "values": {"host_band_gap_eV": 6.54, "stable_charges": [1, 0], "further_charges_may_be_stable": true, "transition_levels": [{"charges": "+1/0", "above_valence_band_eV": 6.39, "below_conduction_band_eV": 0.15, "kind": "electron localised at the defect"}], "formation_energy_with_fermi_level_at_valence_band_top_eV": {"+1": -3.22, "0": 3.17}, "formation_energy_with_fermi_level_in_mid_gap_eV": 0.05, "growth_for_these_energies": {"favours_the_defect": "most", "chemical_potentials_from_elements_at_0_K_eV": {"Tm": -1.12, "Mg": 0.0}, "in_equilibrium_with": ["elemental Mg", "solid Tm₂O₃ from the Materials Project"]}, "unpaired_electrons_outside_4f_shells": {"+1": 0, "0": 1}}, "ground_state": {"method": "r²SCAN", "program": "our DFT code", "energy_above_hull_meV_per_atom": 0, "magnetic_order": "none"}, "notes_on_the_results": {"notes": ["Aligned by the mean electrostatic potential, HSE06's valence-band top lies 0.84 eV below r²SCAN's, and its conduction-band bottom 0.04 eV above r²SCAN's, whose gap is 5.66 eV with the supercell's settings. Unless it is said below, a deep level stays put while those edges move, so its depth changes by that edge's shift.", "With r²SCAN, VASP also relaxed the states that are stable or nearly so in a larger supercell, of 160 atoms whose images lie 12.6 Å apart, and corrected them likewise. That changed their energies by −0.04 eV at +1 and −0.01 eV at 0 with the electron trapped. The results include those changes, while the structures and any other state's energy are the first cell's. Counting from the valence-band top, the first cell alone gave (+1/0) at 6.37 eV.", "At the level (+1/0) the electron is localised on a single Tm (one with 6 O neighbours). Its energy is taken from the orbital that it fills, in the distorted cell with that orbital empty, since r²SCAN would spread it out, and moves with the conduction-band bottom from r²SCAN to HSE06. It isn't known whether the defect can turn negative, since no starting structure put a second electron into the first one's distortion.", "At a charge of +1, it has 6 O at 2.16 Å, where Mg had 6 O at 2.10 Å. At a charge of 0 the defect has the localised electron. 80% of its orbital is on one Tm. The Tm's 6 bonds to O, of 2.16 Å, lengthen by between 0.02 and 0.10 Å.", "These further numbers aren't settled. The distortion that traps the electron costs 1.16 eV, so that its light would peak at 5.23 eV.", "O₂ is taken as no richer than at 1000 K and 1 bar, and all else is at 0 K. With the Fermi level less than 3.22 eV above the valence-band top its energy is below zero, so it would form until it had pushed the Fermi level back.", "Only the nearest neighbours are listed, so longer bonds may be left out. HSE06 often makes so wide a gap too narrow, by a few tenths of an eV or, in the widest, by over 2 eV, so levels may lie further from one edge or both than is given, and one just inside the true gap may be missed. The edges' error also passes into the formation energies of charged states, and of those with a shallow or localised carrier.", "The remaining notes are on the crystal's structure and ground state.", "Learned potentials relaxed some other structures of this formula and put them higher, and DFT didn't calculate them, so one may still be lower."]}, "run_times": {"this_property": ["Our DFT code, r²SCAN single point (2 atoms, 8×8×8 k-mesh): 4 s on 4 vCPUs (Intel Xeon).", "Our DFT code, HSE06 single point (2 atoms, 7×7×7 k-mesh): 2 s on 16 vCPUs (Intel Xeon).", "Our DFT code, r²SCAN single point with band energies (2 atoms, 10×10×10 k-mesh, bands at 4 k-points): 6 s on 4 vCPUs (Intel Xeon).", "Our DFT code, r²SCAN DFPT Γ-point phonons, permittivity and Born charges with their ground state (2 atoms, 8×8×8 k-mesh, 8×8×8 k-mesh for the density and further k-points of its own for the field's response): 7 s on 4 vCPUs (Intel Xeon).", "pydefect, finite-size charge corrections, 11 runs: 2 to 3 s each on 4 vCPUs (AMD EPYC), summing to 30 s.", "Its runs, timed or not, include those on the perfect crystal, and any on an element, but not those behind its hull of competing phases."]}}